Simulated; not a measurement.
{"series": "Knocking O, kicked with any ligands of its own, off bare α-quartz SiO₂(0001), closed by siloxane bridges, along the normal, after a modification (added HCl)", "what_changes": "the coverage, and with it the site", "about": "These values are gathered from the members' own records, and the series may have further members that aren't given here. A pair of members is compared in the methods that have both. The methods disagree on it if two put it in opposite orders, each by more than any stated margin, and it's otherwise too close to tell if one is within that margin. Signs are counted likewise. A percentage is null where the mean size is within the margin. Agreement between methods doesn't show that they're right.", "quantities": [{"quantity": "the least kick that takes it off, in eV", "methods_and_checks": ["Molecular dynamics in r²SCAN in VASP, on few k-points, with each threshold found to within 3%. Where surfaces are compared, each has one site, chosen for its few bonds to the host, and beside a foreign atom if any is. It needn't be the easiest site. A group's atoms all get the same velocity, and the threshold for a recoil of just one of them could be quite different. A sample was searched again in other functionals. Three thresholds in r²SCAN were checked against electron-beam damage. A threshold's largest part is the energy to free an atom, which was checked by 24 elements' cohesive energies, without zero-point or spin–orbit terms. In r²SCAN those are a mean of 0.36 eV (6%) off, and the differences between elements 0.51 eV (25%), of which 94% have the right sign. The three thresholds meet the marks that were set beforehand, and those differences miss theirs, of 20%. Neither check has a surface of this sort, so it's unchecked."], "members": [{"member": "none: O from atom 77, with 2 bonds to Si", "r²SCAN": 10.2}, {"member": "5 in the cell, or 3.5 per nm²: OH from atom 95, with 1 bond to Si", "r²SCAN": 6.8}]}, {"quantity": "the frozen removal energy, in eV", "methods_and_checks": ["In VASP, on few k-points. The energy to take the kicked atoms far away with every atom frozen, theirs and the slab's, as single points on the r²SCAN structure. The slab and the free atoms are each neutral, and each the lowest that a few starting spins led to. The other methods start from r²SCAN's electronic states, and only rVV10 has long-range dispersion. Nothing relaxes, so it's more than a desorption energy. It can't be measured."], "members": [{"member": "none: O from atom 77, with 2 bonds to Si", "r²SCAN": 9.03, "r²SCAN+rVV10": 9.1, "PBEsol": 9.23, "RPBE": 8.29, "HSE06": 8.78}, {"member": "5 in the cell, or 3.5 per nm²: OH from atom 95, with 1 bond to Si", "r²SCAN": 5.92, "r²SCAN+rVV10": 6.0, "PBEsol": 6.22, "RPBE": 5.56, "HSE06": 5.88}], "agreement": {"margin": 0.1, "all methods": {"on_each_member's_sign": {"agree": 2, "disagree": 0}, "on_each_pair's_order": {"agree": 1, "disagree": 0}}, "r²SCAN+rVV10 against r²SCAN": {"on_each_member's_sign": {"agree": 2, "disagree": 0}, "on_each_pair's_order": {"agree": 1, "disagree": 0}, "mean_difference": 0.075, "mean_absolute_difference_as_percent_of_the_mean_size": 1.0, "mean_absolute_difference_in_changes_between_members_as_percent_of_their_mean_size": 0.3}, "PBEsol against r²SCAN": {"on_each_member's_sign": {"agree": 2, "disagree": 0}, "on_each_pair's_order": {"agree": 1, "disagree": 0}, "mean_difference": 0.25, "mean_absolute_difference_as_percent_of_the_mean_size": 3.3, "mean_absolute_difference_in_changes_between_members_as_percent_of_their_mean_size": 3.2}, "RPBE against r²SCAN": {"on_each_member's_sign": {"agree": 2, "disagree": 0}, "on_each_pair's_order": {"agree": 1, "disagree": 0}, "mean_difference": -0.55, "mean_absolute_difference_as_percent_of_the_mean_size": 7.4, "mean_absolute_difference_in_changes_between_members_as_percent_of_their_mean_size": 12.2}, "HSE06 against r²SCAN": {"on_each_member's_sign": {"agree": 2, "disagree": 0}, "on_each_pair's_order": {"agree": 1, "disagree": 0}, "mean_difference": -0.145, "mean_absolute_difference_as_percent_of_the_mean_size": 1.9, "mean_absolute_difference_in_changes_between_members_as_percent_of_their_mean_size": 6.8}}}]}